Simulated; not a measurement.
{"formula": "BaGeSe2", "space_group": "Pmc2_1", "property": "effective masses", "method": {"name": "r²SCAN+rVV10 without spin–orbit coupling or phonons, as the bare bands' conductivity masses, averaged over each edge's carriers at 300 K", "program": "The DFT code and BoltzTraP2 26.3.1", "known_error": "In our tests against HSE06 with spin–orbit coupling, r²SCAN's mean masses were 8% off for the electrons of 12 semiconductors and 13% off for the holes of nine, which were mostly too light."}, "notes": ["A carrier's mass is the harmonic mean over directions.", "The distance to the next band is the least at one k-point, among the states within 0.1 eV of the edge.", "Coordinates of k are in the reciprocal axes of the conventional cell."], "caution": "The crystal's structure or ground state is in some doubt; see the notes after the results.", "structure": {"cell": {"a": 4.284, "b": 4.554, "c": 11.793}, "sites": [["Ba", "2a", 0, 0.2101, 0], ["Ge", "2b", 0.5, 0.3822, 0.2296], ["Se", "2a", 0, 0.277, 0.716], ["Se", "2b", 0.5, 0.2936, 0.43]], "relaxed_in": "r²SCAN+rVV10", "starting_structure": "a calculated one from the Open Quantum Materials Database"}, "values": {"electron_mass_mₑ": 0.45, "electron_masses_by_direction_mₑ": {"along b": 0.36, "along a": 0.5, "along c": 0.52}, "electron_density_of_states_mass_mₑ": 0.49, "effective_density_of_conduction_states_at_300_K_per_cm3": 8.7e+18, "conduction_bottom_at": "zone-boundary point k = (0, 0.5, 0)", "distance_to_the_next_conduction_band_eV": 0.34, "hole_mass_mₑ": 0.79, "hole_masses_by_direction_mₑ": {"along a": 0.44, "along c": 1.1, "along b": 1.7}, "hole_density_of_states_mass_mₑ": 1.7, "effective_density_of_valence_states_at_300_K_per_cm3": 5.5e+19, "valence_top_at": "near k = (0.1, 0.5, 0)", "distance_to_the_next_valence_band_eV": 0.0}, "ground_state": {"method": "r²SCAN+rVV10", "program": "dft", "energy_above_hull_meV_per_atom": 82, "magnetic_order": "none"}, "notes_on_the_results": {"notes": ["The remaining notes are on the crystal's structure and ground state.", "At its size, the gap in r²SCAN+rVV10 is typically 20 to 40% too narrow, by our tests, and can be under half the real one."]}, "run_times": {"this_property": ["r²SCAN+rVV10 single point with band energies, 2 runs (8 atoms, 36 k-points): 11 s (bands at 1 k-point) and 22 s (bands at 54 k-points) on 4 vCPUs (AMD EPYC).", "r²SCAN+rVV10 single point with band energies, 5 runs (8 atoms, 36 k-points): from 16 s (bands at 261 k-points) to 19 s (bands at 320 k-points) on 16 vCPUs (AMD EPYC), summing to 87 s.", "BoltzTraP2, band interpolation and Boltzmann transport (8 atoms, 4 bands, 739 irreducible k-points): 28 s on 4 vCPUs (AMD EPYC).", "Together these used 27 vCPU-minutes."]}}